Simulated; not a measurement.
{"formula": "Li8SiO6", "space_group": "P6_3cm", "property": "surface energy and band edges", "of": {"face": "(1 0 -1 2)", "terminations": ["half a plane of Li, with O at 0.61 Å beneath it as cut", "half a plane of Li, with Li at 0.18 Å and O at 0.45 Å beneath it as cut"]}, "method": {"name": "r²SCAN on a slab", "program": "dft"}, "notes": ["The cut leaves half of one plane on each side, and a face that ends in a whole plane can have very different values.", "The cut breaks 26.3 Li–O (1.91 to 2.14 Å) bonds per nm², for the two new faces together.", "The slab's two sides differ, so its energy and stress are their means, and any pair of numbers is in the order of the terminations.", "The slab is bare and stoichiometric. A learned potential (PET-OMat) chose its cut.", "The remaining notes are on the crystal's structure and ground state.", "The gap in r²SCAN is typically 20 to 30% too narrow, by our tests."], "caution": "Some of these results are doubtful; see the notes after them.", "structure": {"cell": {"a": 5.389, "c": 10.572}, "sites": [["Li", "4b", "1/3", "2/3", 0], ["Li", "6c", 0.3087, 0, 0.1416], ["Li", "6c", 0.3931, 0, 0.7822], ["Si", "2a", 0, 0, 0.4122], ["O", "2a", 0, 0, 0.2545], ["O", "4b", "1/3", "2/3", 0.1921], ["O", "6c", 0.2887, 0, 0.9587]], "relaxed_in": "r²SCAN", "starting_structure": "a measured one from the Crystallography Open Database", "slab": {"atoms": 150, "thickness_A": 17.5, "surface_cell": {"a": 5.39, "b": 14.1, "gamma": 90.0}}}, "values": {"mean_surface_energy_J_per_m2": null, "ionisation_energy_eV": null, "electron_affinity_eV": null}, "ground_state": {"method": "r²SCAN", "program": "dft", "energy_above_hull_meV_per_atom": 0, "magnetic_order": "none"}, "notes_on_the_results": {"notes": ["Those differ slightly, which adds to the error of any difference between the runs, and can by itself fail a check.", "As cut, the slab has an electric field inside, from a polar cut or from charge that passes between its sides, and it wasn't relaxed. Another termination of this face needn't have one. Such a field tilts a slab's levels, and makes its energy depend on its thickness. So its figures are unreliable, and none is given as a value."], "on_the_method": {"known_error": "None applies, since it gives no value."}}, "run_times": {"this_property": ["The learned potential PET-OMat, first guess at the structure, which DFT may not use (30 atoms): 9 s on 4 vCPUs (AMD EPYC).", "The learned potential PET-OMat, screening and relaxations of candidate slabs, 7 runs: from 9 s (at most 128 atoms) to 10 min (at most 200 atoms, 5 faces) on 16 vCPUs, summing to 31 min.", "r²SCAN single point (60 atoms, 16 k-points, cell with vacuum): 62 s on 4 vCPUs (AMD EPYC).", "r²SCAN single point (60 atoms, 121 k-points, cell with vacuum): 68 s on 16 vCPUs (AMD EPYC).", "r²SCAN single point, 5 runs (30 atoms): from 9 s (48 k-points) to 26 s (56 k-points) on 4 vCPUs (AMD EPYC), summing to 71 s.", "r²SCAN single point, 15 runs: from 12 s (90 atoms, 6 k-points, cell with vacuum) to 4.6 min (150 atoms, 44 k-points, cell with vacuum) on 16 vCPUs, summing to 21 min.", "r²SCAN relaxation in a fixed cell, 6 runs (cell with vacuum): from 18 s (90 atoms, 6 k-points, 4 steps) to 2.2 min (270 atoms, 4 k-points, 5 steps) on 16 vCPUs, summing to 5.7 min.", "r²SCAN single point with band energies, 3 runs (cell with vacuum): from 68 s (150 atoms, 8 k-points, bands at 18 k-points) to 3.5 min (270 atoms, 4 k-points, bands at 12 k-points) on 16 vCPUs (AMD EPYC), summing to 6.5 min.", "r²SCAN single point with band energies (30 atoms, 32 k-points, bands at 1 k-point): 8 s on 4 vCPUs (AMD EPYC).", "HSE06 single point with band energies (30 atoms, 32 k-points, bands at 1 k-point): 15 s on 16 vCPUs (AMD EPYC).", "HSE06 single point, 3 runs (cell with vacuum): from 62 s (90 atoms, 6 k-points) to 3.0 min (180 atoms, 2 k-points) on 16 vCPUs (AMD EPYC), summing to 5.9 min.", "Together these used 19 vCPU-hours.", "These runs were for 6 cuts of its faces together."]}}